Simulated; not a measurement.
{"material": "amorphous SiO₂", "defect": "Zn in place of Si", "method": "These results are calculated by density functional theory, in the hybrid HSE06 unless a key names another functional. The film is modelled by 6 periodic cells, with no surface, which were chosen from 12 for a low energy, a wide gap and few dangling bonds. First the learned potential PET-MAD-S 1.6 quenched them from the melt at about 80 K/ps, with springs to keep hot anions from pairing. r²SCAN then aged each by keeping whichever of over 100 local disturbances lowered it, and r²SCAN+rVV10 relaxed it to zero stress. Plain r²SCAN then relaxed its atoms once more. Each site is a random Si atom of a cell. The film only relaxes about the defect, and isn't melted or annealed with it, so an impurity that was there during growth may be bonded otherwise. Our plane-wave PAW DFT code relaxed each charge at fixed volume and spin, first in r²SCAN (500 eV) from distorted starts and from the neighbouring charges' structures, and then in HSE06 (450 eV) from the best of those, at the k-point (¼, ¼, ¼), with Γ too for the band edges. Spin–orbit coupling and zero-point motion are left out. Charged cells have Kumagai and Oba's correction, and vertical levels that of Gake et al., both in our own code, with the film's dielectric constants from perturbation theory in r²SCAN, at Γ in one to three of its cells.", "known_error": "In our tests, mostly on vacancies, H and main-group guests in oxides and nitrides, a site's thermodynamic level in HSE06 moved by 0.05 eV in VASP at the same structures (root mean square), by 0.2 in a cell four times as large, and by 0.2 with 60% more starts, which moved a mean of six sites by 0.1. Most hardly moved, and a few by 1 eV or more. Those starts moved HSE06's vertical levels by 0.4 eV, and formation energies in both HSE06 and r²SCAN by 0.2, apart from two sites in Si₃N₄. Where we compared them, HSE06's gaps of such cells lay from about 1.5 eV under measured ones (SiO₂ and AlN) to about 1 over (Nb₂O₅), so whether a level near an edge is in a real film's gap isn't settled.", "check_against_measurements": "In HSE06, eleven vertical levels in amorphous oxides were 0.9 eV from measured absorption, photoemission and detrapping energies (root mean square), which misses our bar of 0.6, though an absorption also has the attraction that these leave out. The error in a change was 1.2 eV, against 2.1 for predicting none. HSE06's thermodynamic levels in two silicate glasses failed against redox potentials in melts: under 80% of pairs were in order, and changes were worse than predicting none. A melt compensates each charge and these cells don't, and the errors follow the defect's charge, by about 1 eV for each unit.", "warnings": ["Some of these results are doubtful; see the notes after them."], "definitions": "A level is the Fermi level at which two relaxed charges are equal in energy, whatever barrier lies between them. A vertical level keeps the atoms of its first charge, and has no attraction between electron and hole. Each method's edges are its own highest filled and lowest empty levels of the same cell with nothing added. They can be tail states, and they and the film's own traps can lie on the miscoordinated atoms that a fast quench leaves. U is the level at which a charge gains an electron less that at which it loses one. It is given only at sites where every carrier is on or beside the defect, and the spin on the Zn changes in both steps with no bond between anions made or broken, so its mean needn't be the difference of the mean levels. A carrier counts as spread if under about half of it lies in a sphere of 15 atoms' volume. So small a cell can't hold a shallow, hydrogen-like state. A state with no unpaired electron is spin-restricted. Each method has its own state of each charge, which is the lowest that it found, except that one with a spread carrier has to be 0.7 eV lower to count, and one with a carrier trapped elsewhere 0.5 eV. Charges that weren't tried can be lower, as the film itself can trap further carriers. A bond is any contact within 0.45 Å of the covalent radii's sum that no third atom bridges at over 80°. Formation energies have the Fermi level at the method's own valence edge, and exchange atoms with hcp Zn and Si. They leave out what the glass itself gained, where undoing the defect shows a gain. If the Zn held all the change, its formal valence would be the charge plus 4. An atom's spin or share is that in its Voronoi cell.", "charges_tried": ["0", "−1", "−2"], "site": "4 of 6", "place_angstrom": [11.5, 10.68, 10.33], "bonds_of_the_Si_that_was_there_in_r2scan": "O at 1.60, O at 1.60, O at 1.60, O at 1.62 Å", "the_host_cells_atoms_by_number_of_bonds_in_r2scan": {"O": {"2": 72}, "Si": {"4": 36}}, "structure_before_relaxing_made_from_the_r2scan_host": {"lattice_angstrom": [[11.41, 0.223, 0.147], [0.223, 12.046, -0.093], [0.147, -0.094, 12.041]], "positions_angstrom": {"O1": [6.45, 6.72, 9.76], "O2": [2.23, 5.91, 9.3], "O3": [4.02, 2.93, 5.45], "O4": [10.4, 8.56, 7.47], "O5": [5.74, 7.65, 3.22], "O6": [7.11, 5.96, 4.76], "O7": [0.32, 7.21, 5.34], "O8": [8.82, 6.35, 10.98], "O9": [1.37, 2.46, 5.57], "O10": [2.19, 7.84, 0.59], "O11": [10.82, 7.59, 9.81], "O12": [8.54, 3.82, 3.38], "O13": [9.56, 9.75, 0.67], "O14": [0.62, 6.13, 2.06], "O15": [2.11, 3.49, 10.1], "O16": [2.99, 0.72, 0.73], "O17": [9.32, 1.79, 11.4], "O18": [7.53, 3.39, 10.34], "O19": [2.1, 5.39, -0.1], "O20": [8.38, 8.29, 9.2], "O21": [4.98, 0.57, 4.84], "O22": [0.73, 9.84, 1.33], "O23": [10.17, 10.09, 9.67], "O24": [11.16, 5.97, 7.54], "O25": [3.62, 11.52, 2.97], "O26": [10.0, 3.88, 6.52], "O27": [7.49, 8.54, 4.92], "O28": [10.43, 8.42, 2.69], "O29": [8.2, 3.86, 0.78], "O30": [3.13, 5.92, 2.19], "O31": [2.86, -0.24, 10.22], "O32": [2.95, 11.1, 7.57], "O33": [11.42, 5.29, 10.76], "O34": [10.65, 7.32, 0.34], "O35": [8.27, 2.16, 5.46], "O36": [7.47, 8.48, 11.68], "O37": [3.11, 10.21, 0.08], "O38": [9.35, 5.94, 2.15], "O39": [6.85, 1.59, 12.06], "O40": [8.44, 2.44, 8.03], "O41": [0.8, 11.22, 8.96], "O42": [5.89, 10.27, 3.75], "O43": [2.76, 7.3, 4.4], "O44": [5.35, 11.64, 11.32], "O45": [9.19, 6.81, 5.99], "O46": [11.1, 11.71, 11.49], "O47": [2.26, 4.69, 4.49], "O48": [6.73, 4.58, 8.16], "O49": [2.59, 4.38, 7.09], "O50": [1.54, 11.88, 5.49], "O51": [7.61, 9.15, 2.22], "O52": [5.39, 0.44, 1.81], "O53": [3.8, 2.08, 2.99], "O54": [6.28, 2.6, 3.87], "O55": [11.81, 1.99, 10.95], "O56": [10.29, 11.2, 2.79], "O57": [11.46, 3.49, 8.66], "O58": [3.84, 10.42, 5.31], "O59": [6.74, 5.4, 2.25], "O60": [1.11, 9.35, 10.81], "O61": [11.14, 1.33, 4.03], "O62": [2.44, 7.03, 6.97], "O63": [10.72, 1.42, 1.46], "O64": [1.68, 9.3, 5.96], "O65": [4.7, 5.42, 4.09], "O66": [1.8, 1.4, 8.53], "O67": [9.22, 4.8, 8.84], "O68": [4.54, 5.96, 8.07], "O69": [8.6, 1.27, 3.06], "O70": [7.46, 11.13, 0.4], "O71": [6.77, 7.05, 7.12], "O72": [10.57, 1.37, 6.57], "Si73": [7.89, 2.45, 3.93], "Si74": [8.23, 4.77, 2.11], "Si75": [3.82, 0.72, 2.11], "Si76": [6.12, 0.23, 0.39], "Si77": [1.97, 6.35, 1.17], "Si78": [8.0, 2.65, 11.69], "Si79": [2.95, 5.78, 7.85], "Si80": [3.76, 11.54, 11.54], "Si81": [0.41, 1.15, 5.37], "Si82": [2.25, 11.88, 8.77], "Si83": [7.95, 3.77, 8.85], "Si84": [1.83, 7.72, 5.65], "Si85": [2.46, 10.69, 6.08], "Si86": [10.61, 7.2, 6.61], "Si87": [1.05, 2.46, 9.49], "Si88": [10.56, 6.99, 1.92], "Si89": [4.66, 11.19, 4.19], "Si90": [10.52, 4.55, 7.9], "Si91": [2.54, 3.59, 5.66], "Si92": [7.95, 9.63, 0.71], "Si93": [9.93, 8.66, 9.0], "Si94": [10.43, 6.55, 10.97], "Si95": [10.15, 0.79, 2.86], "Si96": [10.6, 9.87, 1.92], "Si97": [6.05, 6.09, 3.54], "Si98": [10.74, 1.23, 11.89], "Si99": [1.75, 9.32, 0.18], "Si100": [3.17, 5.84, 3.8], "Si101": [6.7, 8.92, 3.54], "Si102": [7.73, 7.46, 10.43], "Si103": [1.66, 4.98, 10.49], "Si104": [4.8, 2.09, 4.31], "Si105": [9.32, 2.41, 6.65], "Si106": [7.63, 7.13, 5.74], "Si107": [6.13, 6.09, 8.27], "Zn108": [11.5, 10.68, 10.33]}}, "gap_in_hse06_ev": 7.47, "gap_in_r2scan_ev": 6.37, "levels": [{"charges": "0/−1", "above_valence_edge_in_hse06_ev": 3.51, "below_conduction_edge_in_hse06_ev": 3.96, "above_valence_edge_in_r2scan_ev": 2.35, "notes_on_hse06": ["Here the spin changes on the atoms beside the Zn, and hardly on the Zn itself."]}, {"charges": "−1/−2", "above_valence_edge_in_hse06_ev": 3.81, "below_conduction_edge_in_hse06_ev": 3.66, "above_valence_edge_in_r2scan_ev": 3.08, "notes_on_hse06": ["Here the spin changes on the atoms beside the Zn, and hardly on the Zn itself."]}], "vertical_levels": [{"from_charge": "0", "to_charge": "−1", "above_valence_edge_in_hse06_ev": 8.12, "below_conduction_edge_in_hse06_ev": -0.65, "notes_on_hse06": ["Here it lies within the conduction band."]}, {"from_charge": "−1", "to_charge": "0", "above_valence_edge_in_hse06_ev": 1.28, "below_conduction_edge_in_hse06_ev": 6.19}, {"from_charge": "−1", "to_charge": "−2", "above_valence_edge_in_hse06_ev": 6.17, "below_conduction_edge_in_hse06_ev": 1.3}, {"from_charge": "−2", "to_charge": "−1", "above_valence_edge_in_hse06_ev": 2.63, "below_conduction_edge_in_hse06_ev": 4.84}], "states_in_hse06": [{"charge": "0", "unpaired_electrons": 0, "carriers": "on or beside the defect", "lowest_of_the_charges_tried_at_fermi_levels": "below 3.51 eV", "formation_energy_in_r2scan_ev": 8.55, "bonds_of_the_added_Zn": "O at 1.82, O at 1.85, O at 2.16, O at 2.30, O at 2.33 Å", "new_bonds_between_anions": ["O41–O46 at 1.44 Å"], "other_minima": [{"uncorrected_energy_over_this_in_hse06_ev": 0.08, "unpaired_electrons": 0}, {"uncorrected_energy_over_this_in_hse06_ev": 0.93, "unpaired_electrons": 2, "carriers": "some trapped elsewhere in the film"}], "unpaired_electrons_tried_in_either_method": [0, 2], "starts": {"HSE06": 4, "r²SCAN": 25}, "largest_force_ev_per_angstrom": 0.026, "relaxed_positions_of_atoms_that_moved_over_0.15_angstrom": {"O2": [2.26, 6.07, 9.13], "O4": [10.1, 8.55, 7.33], "O10": [2.31, 7.93, 1.22], "O11": [10.64, 7.87, 9.76], "O14": [0.52, 6.06, 1.94], "O15": [2.14, 3.74, 10.17], "O16": [2.93, 0.65, 0.92], "O17": [9.29, 1.61, 11.48], "O18": [7.53, 3.22, 10.35], "O19": [2.11, 5.85, -0.26], "O20": [8.16, 8.42, 9.19], "O21": [5.21, 0.58, 4.87], "O23": [9.99, 10.32, 9.39], "O25": [3.59, 11.53, 3.28], "O30": [3.0, 5.56, 2.14], "O31": [2.73, -0.4, 10.41], "O32": [2.18, 11.0, 7.84], "O33": [11.45, 5.55, 10.59], "O34": [10.57, 7.43, 0.27], "O37": [3.24, 10.18, 0.34], "O39": [6.81, 1.61, 12.24], "O41": [0.42, 11.83, 9.61], "O42": [5.67, 10.09, 4.07], "O43": [2.64, 7.17, 4.2], "O44": [5.27, 11.78, 11.34], "O45": [9.21, 6.68, 5.82], "O46": [11.66, 11.95, 11.19], "O50": [1.4, 11.8, 5.47], "O51": [7.47, 9.34, 2.28], "O52": [5.34, 0.24, 1.89], "O55": [11.72, 2.42, 11.09], "O58": [3.86, 10.85, 5.84], "O60": [1.53, 8.9, 10.93], "O62": [2.57, 6.97, 6.77], "O63": [10.79, 1.24, 1.42], "O64": [1.85, 9.26, 5.79], "O66": [1.9, 1.49, 8.83], "Si75": [3.81, 0.62, 2.28], "Si80": [3.71, 11.51, 11.71], "Si82": [2.01, 11.98, 9.09], "Si85": [2.3, 10.72, 6.24], "Si87": [1.1, 2.67, 9.6], "Si89": [4.65, 11.24, 4.49], "Si93": [9.67, 8.88, 8.86], "Si94": [10.39, 6.74, 10.86], "Si99": [1.9, 9.24, 0.37], "Si100": [3.12, 5.68, 3.73], "Si103": [1.68, 5.27, 10.39], "Zn108": [11.39, 9.91, 10.53]}}, {"charge": "−1", "unpaired_electrons": 1, "carriers": "on or beside the defect", "lowest_of_the_charges_tried_at_fermi_levels": "above 3.51 eV and below 3.81 eV", "formation_energy_in_r2scan_ev": 10.9, "correction_included_in_hse06_ev": 0.41, "bonds_of_the_added_Zn": "O at 1.88, O at 1.89, O at 1.98, O at 2.01 Å", "atoms_with_most_spin": [{"atom": "O46", "spin": 0.49, "from_the_added_atom_angstrom": 2.0, "bonds": "Si at 1.60, Zn at 1.98 Å"}, {"atom": "O41", "spin": 0.47, "from_the_added_atom_angstrom": 2.0, "bonds": "Si at 1.60, Zn at 2.01 Å"}], "unpaired_electrons_tried_in_either_method": [1], "starts": {"HSE06": 3, "r²SCAN": 11}, "largest_force_ev_per_angstrom": 0.016, "relaxed_positions_of_atoms_that_moved_over_0.15_angstrom": {"O2": [2.25, 6.06, 9.15], "O4": [10.19, 8.57, 7.36], "O10": [2.39, 7.92, 1.06], "O11": [10.65, 7.86, 9.76], "O15": [2.13, 3.72, 10.12], "O17": [9.33, 1.62, 11.44], "O19": [2.08, 5.75, -0.24], "O20": [8.18, 8.31, 9.11], "O21": [5.16, 0.57, 4.83], "O23": [9.83, 10.31, 9.42], "O25": [3.6, 11.54, 3.16], "O30": [3.03, 5.6, 2.14], "O31": [2.77, -0.34, 10.32], "O32": [2.46, 11.01, 7.75], "O33": [11.43, 5.53, 10.59], "O37": [3.2, 10.22, 0.26], "O41": [0.48, 11.73, 9.29], "O42": [5.74, 10.13, 3.9], "O43": [2.67, 7.18, 4.22], "O46": [11.63, 11.86, 11.59], "O55": [11.77, 2.34, 11.08], "O58": [3.89, 10.7, 5.65], "O60": [1.42, 8.95, 10.89], "O62": [2.56, 6.99, 6.79], "O64": [1.79, 9.26, 5.78], "O66": [1.95, 1.51, 8.75], "Si82": [2.04, 11.97, 8.98], "Si87": [1.1, 2.61, 9.58], "Si89": [4.67, 11.22, 4.36], "Si93": [9.69, 8.86, 8.88], "Si94": [10.39, 6.74, 10.87], "Si99": [1.87, 9.25, 0.28], "Si100": [3.13, 5.7, 3.73], "Si103": [1.65, 5.23, 10.38], "Zn108": [11.42, 10.27, 10.43]}}, {"charge": "−2", "unpaired_electrons": 0, "lowest_of_the_charges_tried_at_fermi_levels": "above 3.81 eV", "formation_energy_in_r2scan_ev": 13.98, "correction_included_in_hse06_ev": 1.63, "bonds_of_the_added_Zn": "O at 1.91, O at 1.92, O at 1.94, O at 1.96 Å", "unpaired_electrons_tried_in_either_method": [0], "starts": {"HSE06": 2, "r²SCAN": 8}, "largest_force_ev_per_angstrom": 0.016, "relaxed_positions_of_atoms_that_moved_over_0.15_angstrom": {"O4": [10.21, 8.61, 7.41], "O10": [2.43, 7.88, 0.91], "O11": [10.66, 7.88, 9.79], "O15": [2.07, 3.58, 10.22], "O19": [2.01, 5.56, -0.1], "O20": [8.21, 8.29, 9.1], "O23": [9.78, 10.36, 9.48], "O30": [3.03, 5.71, 2.25], "O32": [3.15, 11.27, 7.56], "O33": [11.43, 5.52, 10.59], "O37": [3.17, 10.25, 0.23], "O41": [0.82, 11.22, 8.6], "O46": [11.32, 11.72, 11.77], "O60": [1.4, 9.0, 10.82], "O63": [10.69, 1.63, 1.54], "O64": [1.8, 9.25, 6.11], "O66": [1.92, 1.47, 8.67], "Si93": [9.72, 8.92, 8.94], "Si94": [10.42, 6.76, 10.89]}}], "notes_on_the_results": {"warnings": ["HSE06 often shares a hole between two O in silica, as at five of our six sites of Al there, where spin resonance finds it on one."]}}